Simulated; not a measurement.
{"formula": "Ba2Au3InGa4", "space_group": "P-4m2", "property": "plasma frequency and Fermi velocity", "method": {"name": "r²SCAN", "program": "The DFT code and BoltzTraP2 26.3.1", "known_error": "In our tests on 28 metals, its plasma frequencies missed the measured ones by 13% in the median and were mostly too high, most of all in the magnets Fe and FeSn, at 1.7 and 2.6 times the measured."}, "notes": ["BoltzTraP2 interpolated the bands from 594 irreducible k-points. The sums over the Fermi surface are at 300 K, without spin–orbit coupling. The plasma frequency is Drude's, unscreened. All electrons are taken to have one mean free path λ, which isn't calculated. Correlations that make electrons heavier are left out."], "values": {"plasma_frequency_eV": 4.45, "rms_fermi_velocity_1e5_m_per_s": 6.11, "resistivity_times_mean_free_path_1e-16_ohm_m2": 16.0, "lowest_plasma_frequency_eV": 3.34, "highest_plasma_frequency_eV": 4.91, "resistivity_times_mean_free_path_along_best_axis_1e-16_ohm_m2": 12.7, "resistivity_times_mean_free_path_along_worst_axis_1e-16_ohm_m2": 34.4}, "structure": {"cell": {"a": 4.596, "c": 11.066}, "sites": [["Ba", "2g", 0, 0.5, 0.2566], ["Au", "1a", 0, 0, 0], ["Au", "2g", 0, 0.5, 0.62], ["In", "1b", 0.5, 0.5, 0], ["Ga", "1c", 0.5, 0.5, 0.5], ["Ga", "1d", 0, 0, 0.5], ["Ga", "2g", 0, 0.5, 0.8595]], "relaxed_in": "r²SCAN", "starting_structure": "a calculated one from the Alexandria database"}, "ground_state": {"method": "r²SCAN", "program": "dft", "energy_above_hull_meV_per_atom": 16, "magnetic_order": "none"}, "notes_on_the_results": {"notes": ["The plasma frequency is 4.91 eV in the ab plane and 3.34 along c, with a root mean square of 4.45. On their own k-mesh, these sums have 0.48 states per eV and atom at the Fermi level.", "The resistivity times λ is 12.7 × 10⁻¹⁶ Ω m² in the ab plane and 34.4 along c, with a harmonic mean of 16.0."]}, "run_times": {"this_property": ["r²SCAN single point with band energies (10 atoms, 196 k-points, bands at 40 k-points): 28 s on 4 vCPUs (AMD EPYC).", "r²SCAN single point with band energies, 6 runs (10 atoms, 196 k-points): from 15 s (bands at 98 k-points) to 41 s (bands at 320 k-points) on 16 vCPUs (AMD EPYC), summing to 3.1 min.", "BoltzTraP2, band interpolation and Boltzmann transport, 4 runs (10 atoms, 6 bands): from 4 s (40 irreducible k-points) to 9 s (594 irreducible k-points) on 4 vCPUs (AMD EPYC), summing to 28 s.", "Together these used 53 vCPU-minutes."]}}